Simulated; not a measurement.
{"series": "F between two crystals of Al3Sc(111)", "what_changes": "its amount", "about": "These values are gathered from the members' own records, and the series may have further members that aren't given here. A pair of members is compared in the methods that have both. The methods disagree on it if two put it in opposite orders, each by more than any stated margin, and it's otherwise too close to tell if one is within that margin. Signs are counted likewise. A percentage is null where the mean size is within the margin. Agreement between methods doesn't show that they're right.", "quantities": [{"quantity": "the specific resistance at 300 K, in fΩ m²", "methods_and_checks": ["Landauer transmission at zero bias between perfect leads, by plane-wave DFT, with every method on one structure. The value is 1/G − (1/G₁ + 1/G₂)/2, where G₁ and G₂ are the ballistic conductances of the two leads alone. A join with foreign atoms is in the lowest form that was found with the conductors' faces free to rearrange, and not as a process would leave it. Leads of one conductor are aligned or twinned, so their clean join has no ordinary grain boundary and little or no resistance, whereas two conductors' has its own. Its values can differ twofold between nearly tied forms, or between repeats. This method missed its lab check. On sharp joins of 27 pairs of elemental metals, the main method differed from the resistances measured in cold, mostly sputtered multilayers by a factor of 1.8 on average, with 16 too high, and several off by over threefold. A magnet counted by a quarter of the sum of its two spins' resistances. Without the 4 pairs that mix most in those samples the mean factor was 1.6. Where two pairs' measurements differ by over 75%, it ordered them rightly 83% of the time. Through a layer of h-BN it was many orders of magnitude under the one measurement, whose transferred sheet may not have been in clean contact. We found no usable measurement for a conducting liner, a residue or a compound's join."], "members": [{"member": "about 3 F atoms per nm²", "note": "It has 3.5 per nm². From the bottom up, the repeat's layers of atoms around the F are 9 Al + 2 Sc / 1 Sc / 6 Al + 3 F + 2 Sc (over 0.6 Å) / 9 Al + 3 Sc / 9 Al + 3 Sc, with 1.3, 1.2, 2.2 and 2.4 Å between their mean heights. The plane there that the fewest bonds between the leads' atoms cross has 67% as many as in the lower crystal, counting a bond as fading from 2.98 to 3.32 Å. Other forms, in r²SCAN: 0.814 (0.05 J/m² higher) and 1.79 (0.09 J/m² higher).", "r²SCAN": 1.9, "PBEsol": 1.89, "LAK": 1.9}, {"member": "about 7.5 F atoms per nm²", "note": "It has 8.1 per nm². From the bottom up, the repeat's layers of atoms around the F are 9 Al + 3 Sc / 6 Al + 2 Sc + 1 F / 2 F / 1 F + 1 Sc / 6 Al + 2 F + 1 Sc (over 0.6 Å) / 1 F / 9 Al + 3 Sc / 9 Al + 3 Sc, with 2.3, 0.7, 0.7, 1.0, 1.0, 1.4 and 2.4 Å between their mean heights. The plane there that the fewest bonds between the leads' atoms cross has 50% as many as in the lower crystal, counting a bond as fading from 2.98 to 3.32 Å. Other forms, in r²SCAN: 2.74 (0.02 J/m² higher) and 2.73 (0.02 J/m² higher).", "r²SCAN": 2.67, "PBEsol": 2.6, "LAK": 2.71}, {"member": "about 12 F atoms per nm²", "note": "It has 11.5 per nm². From the bottom up, the repeat's layers of atoms around the F are 9 Al + 3 Sc / 10 F + 9 Al + 3 Sc (over 2.5 Å) / 9 Al + 3 Sc, with 3.5 and 3.4 Å between their mean heights. The plane there that the fewest bonds between the leads' atoms cross has 26% as many as in the lower crystal, counting a bond as fading from 2.98 to 3.32 Å. Other forms, in r²SCAN: 3.53 (0.01 J/m² higher) and 3.55 (0.01 J/m² higher).", "r²SCAN": 3.57, "PBEsol": 3.43, "LAK": 3.66}], "agreement": {"margin": 0.02, "all methods": {"on_each_member's_sign": {"agree": 3, "disagree": 0}, "on_each_pair's_order": {"agree": 3, "disagree": 0}}, "PBEsol against r²SCAN": {"on_each_member's_sign": {"agree": 3, "disagree": 0}, "on_each_pair's_order": {"agree": 3, "disagree": 0}, "mean_difference": -0.0733, "mean_absolute_difference_as_percent_of_the_mean_size": 2.7, "mean_absolute_difference_in_changes_between_members_as_percent_of_their_mean_size": 7.8}, "LAK against r²SCAN": {"on_each_member's_sign": {"agree": 3, "disagree": 0}, "on_each_pair's_order": {"agree": 3, "disagree": 0}, "mean_difference": 0.0433, "mean_absolute_difference_as_percent_of_the_mean_size": 1.6, "mean_absolute_difference_in_changes_between_members_as_percent_of_their_mean_size": 5.4}}}, {"quantity": "the least work of separation that was found, with the foreign atoms free to take either face, in J/m²", "methods_and_checks": ["Plane-wave DFT, at 0 K, with the other methods as single points. A join with foreign atoms is in the lowest form that was found with the conductors' faces free to rearrange, and not as a process would leave it. Leads of one conductor are aligned or twinned, so their clean join has no ordinary grain boundary and little or no resistance, whereas two conductors' has its own. Its values can differ twofold between nearly tied forms, or between repeats. The work of separation is the least that was found for a cut at the join, with the foreign atoms free to take any place on either face, so a fast crack may need more. The leads' atoms only relax after each such move, though that can rebuild a face. None comes from or goes to the bulk on parting, so the faces keep any vacancies of the join. Works of adhesion missed our lab check, on 12 similar pairs, nearly all with Cu. Clean cells at 0 K differed from the measurements, most of which were made hot, by 99% of their size on average (10 too high)."], "members": [{"member": "about 3 F atoms per nm²", "note": "It has 3.5 per nm². From the bottom up, the repeat's layers of atoms around the F are 9 Al + 2 Sc / 1 Sc / 6 Al + 3 F + 2 Sc (over 0.6 Å) / 9 Al + 3 Sc / 9 Al + 3 Sc, with 1.3, 1.2, 2.2 and 2.4 Å between their mean heights. The plane there that the fewest bonds between the leads' atoms cross has 67% as many as in the lower crystal, counting a bond as fading from 2.98 to 3.32 Å. On parting, 1 Sc of the leads moved by over 1 Å (up to 1.0), and the work includes whatever that rebuilding gains.", "r²SCAN": 1.8, "PBEsol": 1.9, "RPBE": 1.37}, {"member": "about 7.5 F atoms per nm²", "note": "It has 8.1 per nm². From the bottom up, the repeat's layers of atoms around the F are 9 Al + 3 Sc / 6 Al + 2 Sc + 1 F / 2 F / 1 F + 1 Sc / 6 Al + 2 F + 1 Sc (over 0.6 Å) / 1 F / 9 Al + 3 Sc / 9 Al + 3 Sc, with 2.3, 0.7, 0.7, 1.0, 1.0, 1.4 and 2.4 Å between their mean heights. The plane there that the fewest bonds between the leads' atoms cross has 50% as many as in the lower crystal, counting a bond as fading from 2.98 to 3.32 Å.", "r²SCAN": 1.33, "PBEsol": 1.34, "RPBE": 0.91}, {"member": "about 12 F atoms per nm²", "note": "It has 11.5 per nm². From the bottom up, the repeat's layers of atoms around the F are 9 Al + 3 Sc / 10 F + 9 Al + 3 Sc (over 2.5 Å) / 9 Al + 3 Sc, with 3.5 and 3.4 Å between their mean heights. The plane there that the fewest bonds between the leads' atoms cross has 26% as many as in the lower crystal, counting a bond as fading from 2.98 to 3.32 Å. On parting, 7 Al + 3 Sc of the leads moved by over 1 Å (up to 4.4), and the work includes whatever that rebuilding gains.", "r²SCAN": 0.91, "PBEsol": 0.9, "RPBE": 0.48}], "agreement": {"margin": 0.05, "all methods": {"on_each_member's_sign": {"agree": 3, "disagree": 0}, "on_each_pair's_order": {"agree": 3, "disagree": 0}}, "PBEsol against r²SCAN": {"on_each_member's_sign": {"agree": 3, "disagree": 0}, "on_each_pair's_order": {"agree": 3, "disagree": 0}, "mean_difference": 0.0333, "mean_absolute_difference_as_percent_of_the_mean_size": 3.0, "mean_absolute_difference_in_changes_between_members_as_percent_of_their_mean_size": 12.4}, "RPBE against r²SCAN": {"on_each_member's_sign": {"agree": 3, "disagree": 0}, "on_each_pair's_order": {"agree": 3, "disagree": 0}, "mean_difference": -0.427, "mean_absolute_difference_as_percent_of_the_mean_size": 31.7, "mean_absolute_difference_in_changes_between_members_as_percent_of_their_mean_size": 1.1}}}]}